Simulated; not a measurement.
{"formula": "NdSF", "space_group": "P4/nmm", "property": "effective masses", "method": {"name": "r²SCAN without spin–orbit coupling or phonons, as the bare bands' conductivity masses, averaged over each edge's carriers at 300 K", "program": "Our DFT code and BoltzTraP2 26.3.1", "known_error": "We have no test with 4f electrons in the core, and in our tests against HSE06 with spin–orbit coupling, r²SCAN's mean masses were 8% off for the electrons of 12 semiconductors and 13% off for the holes of nine, which were mostly too light."}, "notes": ["A carrier's mass is the harmonic mean over directions.", "The distance to the next band is the least at one k-point, among the states within 0.1 eV of the edge.", "Real 4f levels, which are left out, can lie within the gap, and then take the place of a band edge.", "Spin–orbit coupling splits a degenerate valence top, and can make the holes' density-of-states mass lighter.", "The remaining notes are on the crystal's structure and ground state.", "Nd is calculated as trivalent, with its 4f electrons held in the core, so their moment and levels are left out. Its PAW file is pslibrary's, regenerated with an added f projector that was set by agreement with VASP.", "The gap in r²SCAN is typically 20 to 30% too narrow, by our tests."], "structure": {"origin_choice": 2, "cell": {"a": 3.946, "c": 6.935}, "sites": [["Nd", "2c", 0.25, 0.25, 0.2281], ["S", "2c", 0.25, 0.25, 0.6487], ["F", "2a", 0.75, 0.25, 0]], "relaxed_in": "r²SCAN", "starting_structure": "a measured one from the Crystallography Open Database"}, "values": {"electron_mass_mₑ": 0.4, "electron_masses_by_direction_mₑ": {"in the ab plane": 0.31, "along c": 0.93}, "electron_density_of_states_mass_mₑ": 0.44, "effective_density_of_conduction_states_at_300_K_per_cm3": 7.4e+18, "conduction_bottom_at": "Γ", "distance_to_the_next_conduction_band_eV": 1.65, "hole_mass_mₑ": 0.66, "hole_masses_by_direction_mₑ": {"in the ab plane": 0.46, "along c": 5.7}, "hole_density_of_states_mass_mₑ": 1.9, "effective_density_of_valence_states_at_300_K_per_cm3": 6.8e+19, "valence_top_at": "Γ", "distance_to_the_next_valence_band_eV": 0.0}, "ground_state": {"method": "r²SCAN", "program": "our DFT code", "energy_above_hull_meV_per_atom": 0, "magnetic_order_without_4f_moments": "none"}, "notes_on_the_results": {"notes": ["Two bands meet at the valence top."]}, "run_times": {"this_property": ["Our DFT code, r²SCAN single point with band energies, 7 runs (6 atoms, 96 k-points): from 5 s (bands at 60 k-points) to 10 s (bands at 320 k-points) on 4 vCPUs (AMD EPYC), summing to 52 s.", "BoltzTraP2, band interpolation and Boltzmann transport (6 atoms, 4 bands, 664 irreducible k-points): 26 s on 4 vCPUs (AMD EPYC).", "Together these used 5.2 vCPU-minutes."]}}